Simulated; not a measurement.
{"formula": "Si7C", "space_group": "P-43m", "property": "vacancy", "of": {"defect": "C vacancy", "charge": 0}, "method": {"name": "r²SCAN supercell, relaxed in a fixed cell", "program": "dft", "known_error": "In 25 pure metals the vacancy's energy was 0.3 eV from the measured one on average and up to 1.1 eV off; no alloy or metallic compound was checked, and of magnetic compounds only two oxides, whose O vacancies were 0.3 and 0.9 eV too high."}, "notes": ["It is in a supercell of 64 atoms that repeats every 10.3 Å.", "Its cell was run without spin, so no moment was looked for.", "In the compound the chemical potential of C is at most its element's, and wherever it is lower, the vacancy costs less by as much."], "values": {"formation_energy_with_its_atom_put_in_its_element_eV": 0.95, "the_same_with_no_atom_moved_eV": 2.18, "element_as": "graphite (space group P6_3/mmc)", "change_of_net_moment_muB": null}, "structure": {"cell": {"a": 5.172}, "sites": [["Si", "3c", 0, 0.5, 0.5], ["Si", "4e", 0.2249, 0.2249, 0.2249], ["C", "1a", 0, 0, 0]], "relaxed_in": "r²SCAN", "starting_structure": "an ordered model of a disordered alloy, made by putting other elements into a structure from the Materials Project or the Crystallography Open Database and relaxing it with the learned potential PET-OMat"}, "ground_state": {"method": "r²SCAN", "program": "dft", "energy_above_hull_meV_per_atom": 261, "magnetic_order": "none"}, "notes_on_the_results": {"notes": ["Relaxing moves the nearest atoms: 4 Si by between 1.89 Å inwards and 0.37 Å outwards. The distances that shorten by 0.4 Å or more, to under 3.6 Å, are 3 Si–Si from 3.29 to 2.37 Å and 2 Si–Si from 3.66 to 2.45 Å. One further Si atom moves by 1.5 Å.", "A learned potential (PET-OMat) gave DFT its first guess. It also pushed the atoms around this vacancy to look for other minima, and the lowest that it reached in that way led DFT to the form that counts. Such a search can miss a still lower one. Also relaxed: the same site from the undistorted crystal, 1.14 eV higher (its largest move is Si's 0.10 Å)."]}, "run_times": {"this_property": ["The learned potential PET-OMat, relaxations of a supercell with a vacancy (63 atoms, 1 defect position): 46 s on 16 vCPUs (Intel Xeon).", "r²SCAN relaxation in a fixed cell, 3 runs (3×3×3 k-mesh): from 18 s (63 atoms, 5 steps) to 63 s (64 atoms, 10 steps) on 16 vCPUs (AMD EPYC), summing to 2.0 min.", "r²SCAN single point, 2 runs (8 atoms): 5 s (6×6×6 k-mesh) and 8 s (1,024 k-points) on 4 vCPUs (AMD EPYC).", "r²SCAN single point, 2 runs (63 atoms): 14 s (3×3×3 k-mesh) and 76 s (128 k-points) on 16 vCPUs (AMD EPYC).", "Together these used 69 vCPU-minutes.", "Its runs, timed or not, include those on the perfect crystal, but not any shared ones behind its element's energy."]}}